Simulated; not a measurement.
{"material": "amorphous SiO₂/largely crystalline HfO₂ with an oxide layer of 50% Ga and 50% Yb", "family": "dipole layers between amorphous silica and largely crystalline hafnia", "design": {"dopant": "Ga", "codopant": "Yb", "share": 50}, "added_cations_1e14_per_cm2": {"Ga": 3.63, "Yb": 3.63}, "method": "Learned potentials made this structure. NEP89 quenched the two films, and PET-MAD relaxed them, and then, with every mass set to 25 u, melted the middle of the stack at 5000 K, held it at 3200 K for 4.5 ps, cooled it to 1400 K in 9 ps and then to 100 K, and relaxed it. r²SCAN in VASP at 420 eV (PAW, Γ point, dipole correction) then relaxed it for up to 12 steps, towards 0.12 eV/Å. Atoms tagged 0 stayed where the potentials put them, and those tagged 2 moved as one body. A threshold shift is the vacuum step of a blank, which is the same stack with a layer of HfO₂, less this stack's. The learned potential is poor for open 4f shells, so it melted Lu in place of Yb, and only the DFT relaxation tells the two apart. There Yb is trivalent, with its 4f electrons held in the core, so their levels are left out of the gap. Our DFT code has no PAW file of Eu, Gd or Yb with 4f in the core, so VASP calculated these cells. The undoped ones are our DFT code's.", "check_against_measurements": "This method missed its check: for six elements, differences between mean shifts were 0.32 V off, where 0.25 was allowed and predicting no change gives 0.44. That supports a large change's direction, and not its size. The other quantities are unchecked. No measured shift was compared for Ga. No measured shift was compared for Yb.", "limits": "There is no silicon channel, gate metal or fixed charge, and the layer was put at the interface by hand. The potentials have no explicit long-range electrostatics. PET-MAD's energies favour large dipoles more than r²SCAN's do, so it probably exaggerates differences between layers. The slab's free faces can set its gap. The melt's height is fixed by an assumed volume for each oxide, which the added thickness mostly repeats.", "note": "This is one small glass. Its step scatters from glass to glass by 0.6 to 1.2 V, depending on the layer, so only the mean of many is a prediction. A state's shares are of its weight inside VASP's PAW spheres, and another division would give other shares.", "zero_of_the_shifts": "The blank only adds HfO₂ to HfO₂, which should shift nothing, yet its vacuum step lies 0.26 ± 0.05 V from that of the stack with no layer, for an unknown cause. So the zero of these shifts is unsure by about that much, and those from the blank were mostly more negative than the measured ones.", "threshold_shift_of_all_cells_V": {"mean": 0.029, "standard_error": 0.077, "cells": 128, "mean_from_the_stack_with_no_layer": 0.294}, "r2SCAN": {"vacuum_step_hafnia_less_silica_eV": -1.116, "slab_gap_eV": 4.229, "highest_filled_state_shares": {"Si": 0.0, "O": 0.94, "Hf": 0.06, "Ga": 0.0, "Yb": 0.0}, "lowest_empty_state_shares": {"Si": 0.02, "O": 0.3, "Hf": 0.42, "Ga": 0.2, "Yb": 0.06}, "threshold_shift_V": -0.906, "largest_force_left_eV_per_angstrom": 0.156, "dopants": {"Ga": {"effective_coordination_number": 4.0, "oxygen_bond_angstrom": 1.862, "share_of_its_oxygens_on_Si": 0.4, "share_of_its_oxygens_on_Hf": 0.67}, "Yb": {"effective_coordination_number": 5.18, "oxygen_bond_angstrom": 2.184, "share_of_its_oxygens_on_Si": 0.55, "share_of_its_oxygens_on_Hf": 0.65}}, "Si_O_Si_bridges": 38, "oxygens_on_one_Si": 20, "O_O_bonds": 0}, "structure_from_the_learned_potentials": {"cell_angstrom": [10.5, 10.5, 29.0], "elements": "Si O Si O Si O Si Si O O O Si O Si O O O Si O O O O Si O Si O O O O Si O O O O O O Si Si Si Si Si O O O O O Si O O O O O O O O O Si O O O Si Si O O O Si O Si O O Si Si O O Hf Hf O O Hf O Hf O O O O Hf Hf O Hf O Hf O O Hf O O O O O Hf O Hf O O O O Hf O O O O Hf O O Hf O O Hf Hf O O Hf O Hf Hf O Hf O O O Hf O O O Hf O O O O O O Hf Hf O O Ga Ga O O O O O O O Yb Ga Ga Yb O Yb O O O Yb", "tags": "01010000111111011111110110011001001011101000011110000010000101001101001012122112212112211222111221112121111122121111221112221212122122122212122211111111111111111111", "positions_angstrom": [[3.743, 9.258, 7.441], [9.096, 8.041, 15.171], [0.996, 9.025, 6.599], [6.017, 2.633, 11.064], [5.669, 6.847, 7.607], [3.729, 0.395, 7.654], [1.188, 6.043, 6.28], [9.689, 3.949, 6.048], [7.031, 0.692, 12.737], [2.148, 5.923, 12.12], [7.713, 4.017, 12.634], [8.694, 1.29, 9.509], [1.329, 7.332, 10.134], [0.423, 2.154, 12.949], [6.398, 7.084, 9.032], [0.533, 3.728, 12.725], [9.223, 0.119, 15.457], [2.429, 1.621, 16.45], [0.326, 4.906, 10.183], [8.708, 0.073, 10.604], [3.472, 10.117, 12.877], [9.55, 1.38, 12.645], [3.985, 4.706, 6.401], [0.788, 9.254, 14.19], [9.746, 9.43, 14.522], [5.349, 4.508, 5.475], [6.988, 3.467, 7.309], [8.621, 2.664, 10.407], [8.905, 9.375, 13.056], [10.188, 5.199, 8.714], [9.614, 4.097, 7.676], [1.866, 9.797, 10.708], [8.946, 6.193, 8.998], [3.477, 3.138, 6.64], [3.656, 3.753, 10.878], [4.702, 2.614, 8.721], [7.392, 3.484, 11.12], [5.983, 7.32, 12.265], [4.553, 2.547, 10.342], [4.295, 1.884, 7.337], [7.741, 4.13, 14.303], [2.595, 9.152, 6.292], [4.532, 5.652, 7.652], [8.241, 4.316, 5.343], [0.747, 9.041, 8.21], [1.638, 1.403, 12.194], [0.866, 6.131, 11.122], [7.436, 7.032, 11.368], [10.333, 6.82, 12.132], [8.18, 1.117, 6.305], [0.695, 7.567, 5.933], [9.844, 1.242, 8.314], [0.072, 10.287, 6.111], [0.232, 5.026, 5.462], [3.874, 1.126, 10.784], [2.716, 5.594, 5.876], [6.854, 4.629, 6.158], [5.634, 1.477, 6.524], [7.288, 1.22, 8.716], [8.281, 2.803, 14.997], [9.772, 1.103, 6.663], [8.492, 0.259, 12.222], [5.046, 8.304, 7.104], [3.22, 8.6, 8.834], [7.125, 4.775, 10.185], [7.541, 6.287, 9.853], [6.85, 6.189, 6.667], [1.745, 8.72, 9.481], [0.929, 5.877, 7.891], [10.278, 2.436, 5.864], [2.716, 0.357, 11.636], [7.044, 1.832, 7.22], [1.007, 8.086, 16.948], [3.072, 2.888, 21.644], [4.078, 2.959, 19.282], [1.823, 6.379, 23.231], [5.926, 4.634, 23.654], [9.59, 4.428, 19.953], [3.419, 9.745, 19.55], [0.677, 4.63, 23.657], [1.824, 2.882, 23.23], [4.217, 1.033, 20.02], [8.321, 2.881, 21.645], [5.237, 1.562, 15.085], [9.108, 2.88, 17.854], [9.735, 8.13, 22.126], [7.073, 2.882, 23.231], [0.181, 5.946, 18.296], [0.435, 3.92, 18.33], [0.679, 8.13, 23.651], [4.486, 8.134, 22.126], [5.6, 9.883, 21.841], [4.601, 4.812, 19.929], [4.974, 6.174, 15.422], [0.996, 1.857, 17.182], [0.678, 1.132, 23.654], [8.32, 6.385, 21.644], [8.694, 1.147, 19.904], [3.719, 1.738, 17.526], [5.416, 10.418, 13.579], [3.12, 4.635, 23.603], [5.604, 6.468, 19.16], [0.349, 6.378, 21.841], [0.302, 4.352, 16.305], [1.566, 9.826, 19.12], [1.006, 6.389, 14.709], [5.128, 0.334, 16.8], [7.153, 7.828, 19.381], [0.351, 2.882, 21.84], [3.07, 9.881, 21.643], [5.724, 6.981, 17.131], [9.736, 4.63, 22.128], [2.237, 3.602, 18.908], [4.321, 4.723, 16.526], [7.99, 9.815, 19.528], [3.954, 9.339, 17.6], [8.37, 1.135, 23.602], [1.822, 9.88, 23.228], [8.827, 6.342, 19.351], [2.74, 0.144, 15.825], [9.097, 9.541, 17.902], [9.736, 1.132, 22.127], [5.928, 1.132, 23.656], [7.072, 6.383, 23.23], [7.874, 3.014, 19.463], [3.12, 8.132, 23.601], [10.244, 6.361, 16.292], [3.12, 1.134, 23.596], [4.428, 8.037, 19.976], [8.367, 4.633, 23.599], [4.486, 4.633, 22.127], [6.595, 10.223, 18.014], [8.371, 8.133, 23.603], [8.32, 9.884, 21.645], [9.696, 1.964, 16.041], [5.6, 2.882, 21.842], [3.071, 6.382, 21.644], [5.929, 8.135, 23.653], [5.882, 9.558, 15.36], [0.347, 9.881, 21.841], [8.735, 5.382, 14.679], [4.488, 1.132, 22.125], [7.074, 9.882, 23.232], [5.599, 6.384, 21.839], [3.458, 7.661, 15.122], [4.618, 3.358, 15.234], [2.608, 8.849, 16.341], [2.815, 2.778, 15.379], [6.085, 2.622, 18.784], [7.177, 5.145, 19.299], [6.23, 4.412, 14.858], [3.79, 4.758, 13.927], [5.783, 8.887, 12.359], [4.802, 6.474, 11.647], [8.654, 6.96, 13.278], [3.788, 5.044, 12.085], [0.222, 8.863, 18.465], [2.013, 7.744, 13.478], [0.553, 2.076, 14.583], [1.551, 4.313, 14.457], [6.398, 6.85, 13.792], [9.683, 8.2, 19.953], [8.536, 6.747, 17.364], [7.436, 8.474, 16.77]]}, "structure_after_r2SCAN": {"cell_angstrom": [10.5, 10.5, 29.0], "elements": "Si O Si O Si O Si Si O O O Si O Si O O O Si O O O O Si O Si O O O O Si O O O O O O Si Si Si Si Si O O O O O Si O O O O O O O O O Si O O O Si Si O O O Si O Si O O Si Si O O Hf Hf O O Hf O Hf O O O O Hf Hf O Hf O Hf O O Hf O O O O O Hf O Hf O O O O Hf O O O O Hf O O Hf O O Hf Hf O O Hf O Hf Hf O Hf O O O Hf O O O Hf O O O O O O Hf Hf O O Ga Ga O O O O O O O Yb Ga Ga Yb O Yb O O O Yb", "tags": "01010000111111011111110110011001001011101000011110000010000101001101001012122112212112211222111221112121111122121111221112221212122122122212122211111111111111111111", "positions_angstrom": [[3.743, 9.258, 7.441], [9.336, 7.813, 15.001], [0.996, 9.025, 6.599], [6.116, 2.53, 11.029], [5.669, 6.847, 7.607], [3.729, 0.395, 7.654], [1.188, 6.043, 6.28], [9.689, 3.949, 6.048], [7.219, 0.651, 12.746], [2.253, 5.743, 11.98], [7.796, 3.991, 12.557], [8.7, 1.238, 9.495], [1.351, 7.253, 10.094], [0.586, 2.016, 12.744], [6.398, 7.084, 9.032], [0.583, 3.598, 12.572], [9.514, -0.092, 15.288], [2.623, 1.363, 16.223], [0.361, 4.805, 10.122], [8.691, -0.035, 10.513], [3.731, 10.147, 12.866], [9.781, 1.142, 12.464], [3.985, 4.706, 6.401], [0.959, 9.018, 13.896], [9.951, 9.204, 14.329], [5.349, 4.508, 5.475], [6.988, 3.467, 7.309], [8.693, 2.607, 10.392], [8.998, 9.195, 12.932], [10.188, 5.199, 8.714], [9.614, 4.097, 7.676], [1.981, 9.656, 10.778], [8.946, 6.193, 8.998], [3.477, 3.138, 6.64], [3.757, 3.59, 10.958], [4.702, 2.614, 8.721], [7.455, 3.428, 11.064], [6.072, 7.289, 12.282], [4.646, 2.42, 10.329], [4.295, 1.884, 7.337], [7.904, 3.96, 14.224], [2.595, 9.152, 6.292], [4.532, 5.652, 7.652], [8.241, 4.316, 5.343], [0.747, 9.041, 8.21], [1.868, 1.386, 12.014], [0.945, 6.002, 11.056], [7.465, 6.949, 11.34], [10.418, 6.645, 12.079], [8.18, 1.117, 6.305], [0.695, 7.567, 5.933], [9.844, 1.242, 8.314], [0.072, 10.287, 6.111], [0.232, 5.026, 5.462], [4.024, 0.956, 10.634], [2.716, 5.594, 5.876], [6.854, 4.629, 6.158], [5.634, 1.477, 6.524], [7.288, 1.22, 8.716], [8.484, 2.59, 14.792], [9.772, 1.103, 6.663], [8.606, 0.105, 12.148], [5.046, 8.304, 7.104], [3.22, 8.6, 8.834], [7.133, 4.718, 10.129], [7.534, 6.246, 9.826], [6.85, 6.189, 6.667], [1.751, 8.67, 9.49], [0.929, 5.877, 7.891], [10.278, 2.436, 5.864], [2.914, 0.248, 11.599], [7.044, 1.832, 7.22], [1.345, 7.71, 16.722], [3.433, 2.346, 21.358], [4.158, 2.492, 19.138], [2.184, 5.838, 22.944], [6.288, 4.093, 23.368], [9.86, 3.925, 19.695], [3.753, 9.231, 19.29], [1.038, 4.089, 23.37], [2.185, 2.34, 22.944], [4.559, 0.528, 19.732], [8.683, 2.34, 21.358], [5.524, 1.43, 15.162], [9.334, 2.509, 17.611], [10.096, 7.588, 21.84], [7.435, 2.341, 22.944], [0.43, 5.572, 18.088], [0.668, 3.548, 18.09], [1.04, 7.589, 23.364], [4.847, 7.592, 21.84], [5.962, 9.342, 21.554], [4.946, 4.231, 19.676], [5.108, 5.968, 15.287], [1.211, 1.692, 16.976], [1.04, 0.591, 23.367], [8.682, 5.844, 21.357], [8.942, 0.654, 19.605], [3.87, 1.475, 17.338], [5.656, 10.371, 13.657], [3.481, 4.094, 23.316], [5.906, 5.968, 18.87], [0.71, 5.837, 21.554], [0.489, 4.052, 16.067], [1.903, 9.342, 18.892], [1.24, 6.126, 14.541], [5.644, 0.348, 16.957], [7.433, 7.254, 19.259], [0.712, 2.341, 21.554], [3.431, 9.34, 21.356], [5.986, 6.717, 16.946], [10.097, 4.089, 21.841], [2.39, 3.206, 18.88], [4.506, 4.555, 16.536], [8.335, 9.27, 19.312], [4.298, 9.27, 17.347], [8.732, 0.594, 23.316], [2.183, 9.339, 22.941], [9.071, 5.855, 19.098], [2.657, -0.105, 15.599], [9.4, 9.046, 17.668], [10.097, 0.591, 21.84], [6.289, 0.591, 23.369], [7.433, 5.842, 22.943], [8.121, 2.492, 19.168], [3.482, 7.591, 23.314], [10.479, 6.057, 16.101], [3.481, 0.593, 23.309], [4.716, 7.497, 19.669], [8.729, 4.092, 23.312], [4.847, 4.092, 21.841], [6.904, 9.668, 17.993], [8.732, 7.591, 23.316], [8.681, 9.342, 21.359], [9.944, 1.76, 15.777], [5.961, 2.341, 21.556], [3.432, 5.841, 21.357], [6.29, 7.594, 23.367], [6.284, 9.527, 15.365], [0.708, 9.34, 21.554], [8.907, 5.194, 14.594], [4.849, 0.591, 21.838], [7.435, 9.341, 22.945], [5.961, 5.843, 21.553], [3.715, 7.499, 14.979], [4.845, 3.169, 15.324], [2.892, 8.689, 16.198], [3.066, 2.563, 15.198], [6.368, 1.905, 18.252], [7.452, 4.582, 18.972], [6.406, 4.219, 14.82], [3.961, 4.725, 13.872], [5.997, 8.85, 12.423], [4.787, 6.563, 11.694], [8.751, 6.752, 13.186], [3.947, 4.983, 12.025], [0.534, 8.392, 18.244], [2.235, 7.514, 13.363], [0.81, 1.906, 14.363], [1.766, 4.078, 14.25], [6.505, 6.691, 13.759], [9.994, 7.686, 19.71], [8.765, 6.369, 17.153], [7.647, 8.145, 16.542]]}, "run_times": ["melt and quench of 2 cells with the learned potential PET-MAD, 64 runs (164 atoms): 2,583 to 5,877 s each on 4 vCPUs (AMD EPYC, Intel Xeon).", "r²SCAN relaxation in VASP, 128 runs (164 atoms): 961 to 6,635 s each on 16 vCPUs (AMD EPYC, Intel Xeon).", "HSE06 single point in VASP, 4 runs (164 atoms): 1,147 to 1,885 s each on 16 vCPUs (AMD EPYC, Intel Xeon)."]}